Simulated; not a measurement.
{"material": "amorphous SiO₂/largely crystalline HfO₂ with an oxide layer of 75% Ce and 25% Gd", "family": "dipole layers between amorphous silica and largely crystalline hafnia", "design": {"dopant": "Ce", "codopant": "Gd", "share": 25}, "added_cations_1e14_per_cm2": {"Ce": 5.44, "Gd": 1.81}, "method": "Learned potentials made this structure. NEP89 quenched the two films, and PET-MAD relaxed them, and then, with every mass set to 25 u, melted the middle of the stack at 5000 K, held it at 3200 K for 4.5 ps, cooled it to 1400 K in 9 ps and then to 100 K, and relaxed it. r²SCAN in VASP at 420 eV (PAW, Γ point, dipole correction) then relaxed it for up to 12 steps, towards 0.12 eV/Å. Atoms tagged 0 stayed where the potentials put them, and those tagged 2 moved as one body. A threshold shift is the vacuum step of a blank, which is the same stack with a layer of HfO₂, less this stack's. The learned potential is poor for open 4f shells, so it melted Y in place of Gd, and only the DFT relaxation tells the two apart. There Gd is trivalent, with its 4f electrons held in the core, so their levels are left out of the gap. Our DFT code has no PAW file of Eu, Gd or Yb with 4f in the core, so VASP calculated these cells. The undoped ones are our DFT code's.", "check_against_measurements": "This method missed its check: for six elements, differences between mean shifts were 0.32 V off, where 0.25 was allowed and predicting no change gives 0.44. That supports a large change's direction, and not its size. The other quantities are unchecked. No measured shift was compared for Ce. Measured with Gd alone, in other stacks: about −0.35 V from a cap of unknown dose, though +0.11 V without the gate's silicon overlayer (Caraveo-Frescas et al., Applied Physics Letters, 2012).", "limits": "There is no silicon channel, gate metal or fixed charge, and the layer was put at the interface by hand. The potentials have no explicit long-range electrostatics. PET-MAD's energies favour large dipoles more than r²SCAN's do, so it probably exaggerates differences between layers. The slab's free faces can set its gap. The melt's height is fixed by an assumed volume for each oxide, which the added thickness mostly repeats.", "note": "This is one small glass. Its step scatters from glass to glass by 0.6 to 1.2 V, depending on the layer, so only the mean of many is a prediction. A state's shares are of its weight inside VASP's PAW spheres, and another division would give other shares.", "zero_of_the_shifts": "The blank only adds HfO₂ to HfO₂, which should shift nothing, yet its vacuum step lies 0.26 ± 0.05 V from that of the stack with no layer, for an unknown cause. So the zero of these shifts is unsure by about that much, and those from the blank were mostly more negative than the measured ones.", "threshold_shift_of_all_cells_V": {"mean": -0.508, "standard_error": 0.065, "cells": 121, "mean_from_the_stack_with_no_layer": -0.233}, "r2SCAN": {"vacuum_step_hafnia_less_silica_eV": -0.821, "slab_gap_eV": 1.044, "highest_filled_state_shares": {"Si": 0.0, "O": 0.94, "Hf": 0.06, "Ce": 0.0, "Gd": 0.0}, "lowest_empty_state_shares": {"Si": 0.0, "O": 0.01, "Hf": 0.0, "Ce": 0.99, "Gd": 0.0}, "threshold_shift_V": -1.112, "largest_force_left_eV_per_angstrom": 0.11, "dopants": {"Ce": {"effective_coordination_number": 5.32, "oxygen_bond_angstrom": 2.262, "share_of_its_oxygens_on_Si": 0.35, "share_of_its_oxygens_on_Hf": 0.58}, "Gd": {"effective_coordination_number": 5.96, "oxygen_bond_angstrom": 2.305, "share_of_its_oxygens_on_Si": 0.27, "share_of_its_oxygens_on_Hf": 0.64}}, "Si_O_Si_bridges": 43, "oxygens_on_one_Si": 10, "O_O_bonds": 0}, "structure_from_the_learned_potentials": {"cell_angstrom": [10.5, 10.5, 29.0], "elements": "Si O O O O Si Si O O O Si O Si O O Si Si O Si Si O O O O O O O Si O O Si O O O O O O O Si O Si Si O O Si O Si O O O O Si O O O O Si O O O Si O O Si O O Si O O Si Si Si O Hf Hf O O O O O O O O Hf O Hf O O O O O Hf O Hf O Hf O O O O O Hf Hf O O Hf Hf O O O O O Hf Hf O O O O Hf Hf O O O O Hf Hf O O O O Hf Hf O O Hf Hf O Hf Hf O O O Hf O O Ce O O O O O O Ce O Ce Gd Ce O O Ce Gd Ce O O O O O", "tags": "00000101101101110010101010110010110000110110010101101101111000011010010022122212111111222121212112212111221211122211112212211211122222211221221111111111111111111111111", "positions_angstrom": [[2.89, 8.423, 5.675], [7.888, 6.806, 6.024], [8.286, 2.009, 7.002], [9.665, 8.575, 5.527], [4.387, 8.602, 5.1], [9.562, 10.255, 11.578], [6.776, 9.222, 8.557], [4.218, 3.486, 9.657], [2.273, 2.7, 20.098], [8.072, 8.752, 7.693], [2.775, 4.831, 12.451], [10.333, 6.299, 10.181], [1.938, 3.24, 6.742], [7.175, 0.21, 9.101], [4.815, 7.615, 14.259], [9.315, 5.115, 9.802], [1.843, 8.073, 8.216], [3.144, 2.26, 6.263], [3.742, 7.799, 13.015], [1.388, 6.0, 6.217], [6.258, 2.227, 10.45], [4.971, 0.527, 5.51], [1.615, 2.232, 15.881], [1.742, 9.541, 5.318], [8.192, 5.073, 11.033], [8.966, 5.626, 8.212], [4.552, 8.219, 11.706], [7.879, 4.846, 12.68], [0.643, 9.047, 7.675], [0.4, 2.81, 6.438], [0.225, 2.079, 9.9], [2.182, 4.626, 5.979], [6.784, 5.953, 13.277], [9.248, 5.005, 13.572], [7.006, 9.18, 5.265], [5.868, 2.868, 5.954], [1.496, 6.551, 7.749], [10.315, 5.756, 5.92], [6.089, 6.576, 14.605], [6.443, 8.392, 9.919], [8.16, 8.385, 6.099], [6.864, 0.738, 10.581], [8.103, 0.496, 11.547], [10.125, 0.452, 6.048], [8.85, 5.644, 6.588], [2.772, 8.836, 13.787], [0.329, 9.528, 6.137], [1.721, 8.108, 9.828], [4.987, 1.571, 8.014], [10.437, 1.0, 11.055], [0.692, 7.499, 12.302], [9.874, 1.693, 7.019], [1.813, 2.21, 10.318], [5.654, 10.46, 11.328], [2.157, 7.042, 5.24], [3.111, 6.387, 12.666], [6.013, 8.842, 11.47], [2.352, 4.667, 10.89], [4.04, 3.962, 12.978], [5.635, 9.435, 7.43], [4.702, 1.822, 6.421], [6.578, 3.609, 8.316], [3.113, 8.473, 7.292], [0.386, 7.706, 10.767], [9.978, 3.568, 9.833], [1.97, 3.516, 8.327], [2.617, 3.505, 9.802], [10.328, 1.296, 8.504], [8.047, 4.34, 6.124], [5.492, 2.708, 9.09], [7.188, 3.207, 6.846], [5.518, 9.542, 5.817], [3.553, 1.972, 22.072], [0.052, 0.501, 23.466], [3.392, 8.471, 15.878], [7.048, 1.971, 22.077], [5.297, 4.458, 23.842], [5.303, 6.9, 23.893], [7.07, 7.408, 18.537], [5.304, 9.708, 23.839], [8.642, 3.113, 20.145], [7.083, 8.675, 12.653], [0.583, 4.863, 16.005], [8.755, 0.819, 17.453], [9.867, 5.92, 18.481], [0.246, 9.398, 19.607], [0.049, 4.499, 21.885], [0.047, 7.222, 22.08], [0.057, 9.75, 21.881], [7.181, 3.4, 12.99], [1.805, 9.705, 23.836], [3.572, 7.444, 19.762], [3.55, 4.5, 21.887], [3.695, 1.048, 20.042], [0.05, 1.974, 22.079], [8.813, 4.271, 18.456], [9.131, 0.593, 15.499], [3.55, 7.22, 22.083], [8.798, 4.459, 23.841], [9.368, 2.841, 17.214], [7.054, 7.218, 22.074], [1.887, 0.937, 17.427], [7.07, 9.279, 19.582], [7.969, 5.499, 16.935], [1.804, 1.647, 23.889], [3.553, 0.501, 23.464], [3.42, 4.279, 19.628], [8.796, 6.903, 23.9], [6.306, 0.754, 14.642], [9.586, 7.824, 15.417], [8.146, 0.556, 19.484], [3.556, 9.745, 21.882], [7.051, 5.752, 23.469], [8.799, 3.089, 22.368], [3.295, 4.53, 17.57], [2.089, 10.005, 16.096], [0.226, 2.076, 13.539], [4.879, 9.651, 16.455], [7.049, 0.503, 23.468], [8.8, 8.338, 22.365], [4.813, 5.812, 19.585], [1.798, 4.455, 23.841], [8.804, 9.712, 23.833], [6.997, 7.526, 15.551], [8.792, 7.421, 17.292], [1.8, 8.336, 22.365], [0.074, 0.517, 18.266], [8.039, 9.406, 17.447], [6.834, 1.641, 17.569], [5.298, 1.652, 23.895], [5.299, 3.091, 22.367], [5.303, 8.337, 22.366], [1.794, 6.897, 23.895], [7.051, 9.748, 21.884], [0.046, 5.751, 23.471], [6.862, 2.162, 19.647], [4.586, 2.619, 15.379], [1.801, 3.089, 22.365], [3.547, 5.75, 23.472], [8.895, 8.615, 20.219], [8.798, 1.651, 23.894], [7.051, 4.496, 21.886], [5.313, 1.054, 16.454], [5.598, 0.427, 19.75], [2.227, 10.477, 19.287], [5.94, 5.797, 17.693], [5.262, 5.486, 15.518], [0.15, 8.234, 18.009], [5.265, 8.415, 20.276], [1.637, 4.564, 13.584], [1.774, 8.284, 20.31], [9.797, 8.955, 10.626], [5.367, 2.185, 13.282], [2.217, 5.824, 19.674], [8.126, 9.418, 14.563], [1.38, 6.295, 17.676], [10.093, 3.269, 15.036], [6.791, 4.011, 18.627], [3.384, 7.664, 17.803], [3.086, 4.241, 15.474], [0.452, 6.525, 14.167], [1.555, 0.5, 13.866], [3.326, 1.186, 13.274], [4.999, 2.887, 20.252], [3.785, 1.521, 17.926], [9.912, 9.914, 13.115], [2.297, 6.726, 15.59]]}, "structure_after_r2SCAN": {"cell_angstrom": [10.5, 10.5, 29.0], "elements": "Si O O O O Si Si O O O Si O Si O O Si Si O Si Si O O O O O O O Si O O Si O O O O O O O Si O Si Si O O Si O Si O O O O Si O O O O Si O O O Si O O Si O O Si O O Si Si Si O Hf Hf O O O O O O O O Hf O Hf O O O O O Hf O Hf O Hf O O O O O Hf Hf O O Hf Hf O O O O O Hf Hf O O O O Hf Hf O O O O Hf Hf O O O O Hf Hf O O Hf Hf O Hf Hf O O O Hf O O Ce O O O O O O Ce O Ce Gd Ce O O Ce Gd Ce O O O O O", "tags": "00000101101101110010101010110010110000110110010101101101111000011010010022122212111111222121212112212111221211122211112212211211122222211221221111111111111111111111111", "positions_angstrom": [[2.89, 8.423, 5.675], [7.888, 6.806, 6.024], [8.286, 2.009, 7.002], [9.665, 8.575, 5.527], [4.387, 8.602, 5.1], [9.541, 10.201, 11.523], [6.776, 9.222, 8.557], [4.221, 3.458, 9.678], [2.346, 2.559, 19.789], [8.072, 8.752, 7.693], [2.72, 4.818, 12.322], [10.323, 6.261, 10.192], [1.938, 3.24, 6.742], [7.192, 0.209, 9.083], [4.732, 7.559, 14.099], [9.32, 5.08, 9.768], [1.843, 8.073, 8.216], [3.144, 2.26, 6.263], [3.65, 7.788, 12.872], [1.388, 6.0, 6.217], [6.275, 2.223, 10.44], [4.971, 0.527, 5.51], [1.615, 2.199, 15.662], [1.742, 9.541, 5.318], [8.142, 5.012, 10.926], [8.966, 5.626, 8.212], [4.474, 8.249, 11.588], [7.815, 4.795, 12.549], [0.643, 9.047, 7.675], [0.4, 2.81, 6.438], [0.238, 2.046, 9.902], [2.182, 4.626, 5.979], [6.679, 5.905, 13.03], [9.172, 4.989, 13.45], [7.006, 9.18, 5.265], [5.868, 2.868, 5.954], [1.496, 6.551, 7.749], [10.315, 5.756, 5.92], [6.001, 6.505, 14.375], [6.421, 8.381, 9.892], [8.16, 8.385, 6.099], [6.884, 0.736, 10.554], [8.112, 0.499, 11.529], [10.125, 0.452, 6.048], [8.85, 5.644, 6.588], [2.71, 8.837, 13.654], [0.329, 9.528, 6.137], [1.701, 8.113, 9.819], [4.987, 1.571, 8.014], [10.473, 0.9, 11.0], [0.697, 7.576, 12.235], [9.874, 1.693, 7.019], [1.831, 2.174, 10.311], [5.651, 10.468, 11.281], [2.157, 7.042, 5.24], [3.046, 6.372, 12.524], [5.96, 8.836, 11.417], [2.292, 4.686, 10.772], [3.971, 3.932, 12.844], [5.635, 9.435, 7.43], [4.702, 1.822, 6.421], [6.578, 3.609, 8.316], [3.113, 8.473, 7.292], [0.348, 7.701, 10.707], [9.997, 3.539, 9.834], [1.97, 3.516, 8.327], [2.619, 3.473, 9.778], [10.328, 1.296, 8.504], [8.047, 4.34, 6.124], [5.497, 2.705, 9.087], [7.188, 3.207, 6.846], [5.518, 9.542, 5.817], [3.638, 1.808, 21.74], [0.138, 0.338, 23.133], [3.367, 8.442, 15.721], [7.134, 1.807, 21.744], [5.383, 4.295, 23.51], [5.389, 6.736, 23.561], [7.106, 7.454, 18.221], [5.39, 9.544, 23.506], [8.721, 2.97, 19.855], [7.012, 8.646, 12.605], [0.591, 4.786, 15.855], [8.833, 0.796, 17.2], [9.885, 5.916, 18.404], [0.36, 9.316, 19.339], [0.135, 4.336, 21.553], [0.132, 7.059, 21.748], [0.143, 9.587, 21.549], [7.172, 3.336, 12.905], [1.891, 9.542, 23.504], [3.666, 7.282, 19.5], [3.635, 4.336, 21.554], [3.769, 0.894, 19.765], [0.136, 1.81, 21.747], [8.894, 4.234, 18.273], [9.172, 0.739, 15.238], [3.636, 7.057, 21.75], [8.884, 4.295, 23.508], [9.443, 2.802, 17.038], [7.14, 7.055, 21.741], [1.904, 0.946, 17.235], [7.106, 9.212, 19.381], [8.126, 5.477, 16.727], [1.89, 1.483, 23.556], [3.639, 0.337, 23.131], [3.53, 4.124, 19.344], [8.882, 6.74, 23.568], [6.323, 0.679, 14.477], [9.514, 7.788, 15.242], [8.182, 0.45, 19.177], [3.642, 9.582, 21.549], [7.136, 5.589, 23.137], [8.884, 2.925, 22.035], [3.27, 4.404, 17.329], [2.1, 10.003, 15.932], [0.284, 2.076, 13.331], [4.886, 9.59, 16.22], [7.135, 0.34, 23.135], [8.886, 8.175, 22.032], [4.909, 5.669, 19.235], [1.884, 4.292, 23.509], [8.89, 9.548, 23.5], [6.908, 7.388, 15.366], [8.885, 7.406, 17.155], [1.886, 8.173, 22.032], [0.122, 0.448, 18.032], [8.136, 9.399, 16.958], [6.895, 1.579, 17.29], [5.384, 1.488, 23.563], [5.385, 2.927, 22.035], [5.389, 8.173, 22.034], [1.88, 6.734, 23.562], [7.137, 9.585, 21.552], [0.131, 5.588, 23.138], [6.936, 2.077, 19.35], [4.568, 2.517, 15.195], [1.887, 2.925, 22.033], [3.633, 5.587, 23.14], [8.98, 8.517, 19.858], [8.884, 1.488, 23.562], [7.137, 4.333, 21.553], [5.33, 0.985, 16.265], [5.663, 0.31, 19.434], [2.286, 10.361, 19.015], [6.065, 5.736, 17.377], [5.226, 5.359, 15.267], [0.248, 8.19, 17.713], [5.331, 8.281, 19.98], [1.564, 4.528, 13.423], [1.853, 8.134, 19.979], [9.713, 8.907, 10.548], [5.325, 2.11, 13.119], [2.34, 5.662, 19.489], [8.066, 9.387, 14.513], [1.414, 6.194, 17.534], [10.011, 3.221, 14.838], [6.892, 3.929, 18.351], [3.459, 7.574, 17.569], [3.032, 4.156, 15.257], [0.413, 6.512, 14.045], [1.511, 0.456, 13.722], [3.341, 1.114, 13.12], [5.081, 2.753, 19.944], [3.825, 1.448, 17.697], [9.889, 9.845, 13.052], [2.29, 6.688, 15.407]]}, "run_times": ["melt and quench of 2 cells with the learned potential PET-MAD, 64 runs (167 atoms): 2,707 to 6,148 s each on 4 vCPUs (AMD EPYC, Intel Xeon).", "r²SCAN relaxation in VASP, 127 runs (167 atoms): 1,610 to 22,745 s each on 16 vCPUs (AMD EPYC, Intel Xeon).", "HSE06 single point in VASP, 4 runs (167 atoms): 1,684 to 2,945 s each on 16 vCPUs (AMD EPYC, Intel Xeon).", "r²SCAN relaxation in VASP, with no result as it passed its time limit: 24,004 s on 16 vCPUs (Intel Xeon)."]}